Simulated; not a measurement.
{"formula": "Pb7Br2F12", "space_group": "P-6", "property": "Raman spectrum", "method": {"name": "harmonic modes at Γ, from force constants, Born charges and Raman tensors by perturbation theory in r²SCAN, with Placzek's formula for a powder's areas at 532 nm and 300 K, off resonance", "program": "The DFT code, with our own scripts for the modes, their symmetries and their areas", "known_error": "In our tests on 40 insulators, half of 110 measured Raman lines were met within 1.4%, and nine in ten within 7%; none of those crystals had an imaginary mode at Γ."}, "notes": ["Strongest means of largest area. Widths aren't calculated, and a narrow line may stand taller.", "Polar modes are given at their transverse frequencies, with only the Raman area that is scattered within about 15 cm⁻¹ of those. Their longitudinal and oblique waves scatter at other frequencies, and are left out of the lines, the total and the shares.", "The vibrations are calculated without spin–orbit coupling, which can shift them with such heavy atoms.", "Stability away from Γ wasn't calculated.", "The remaining notes are on the crystal's structure and ground state.", "Without spin–orbit coupling, the gap in r²SCAN of a halide of Tl or Pb is typically about 10% too narrow.", "With spin–orbit coupling a gap in r²SCAN is usually too narrow, so it needn't be nearer the real one than the gap without."], "caution": "Some of these results are doubtful; see the notes after them.", "values": {"lines_allowed_by_symmetry": 32, "strongest_line_cm-1": null, "strongest_line_percent_of_area": null, "strongest_line_efficiency_1e-9_per_cm_per_sr": null, "total_efficiency_1e-9_per_cm_per_sr": null, "lines": [{"frequency_cm-1": 35, "symmetry": "E′", "area_percent_of_strongest": null, "kinetic_energy_and_motion": "Pb 81%, F 17%"}, {"frequency_cm-1": 38, "symmetry": "E″", "area_percent_of_strongest": null, "kinetic_energy_and_motion": "Pb 95%"}, {"frequency_cm-1": 46, "symmetry": "A′", "area_percent_of_strongest": null, "kinetic_energy_and_motion": "Pb 95%"}, {"frequency_cm-1": 49, "symmetry": "E″", "area_percent_of_strongest": null, "kinetic_energy_and_motion": "Pb 99%"}, {"frequency_cm-1": 58, "symmetry": "E′", "area_percent_of_strongest": null, "kinetic_energy_and_motion": "Pb 78%"}, {"frequency_cm-1": 62, "symmetry": "A′", "area_percent_of_strongest": null, "kinetic_energy_and_motion": "Pb 92%"}, {"frequency_cm-1": 71, "symmetry": "E′", "area_percent_of_strongest": null, "kinetic_energy_and_motion": "Br 45%, F 30%, Pb 25%"}, {"frequency_cm-1": 83, "symmetry": "E′", "area_percent_of_strongest": null, "kinetic_energy_and_motion": "Br 44%, Pb 36%, F 20%"}, {"frequency_cm-1": 84, "symmetry": "A′", "area_percent_of_strongest": null, "kinetic_energy_and_motion": "Pb 76%, F 24%"}, {"frequency_cm-1": 89, "symmetry": "E′", "area_percent_of_strongest": null, "kinetic_energy_and_motion": "Br 55%, F 26%, Pb 19%"}, {"frequency_cm-1": 92, "symmetry": "A′", "area_percent_of_strongest": null, "kinetic_energy_and_motion": "Pb 81%, F 19%"}, {"frequency_cm-1": 102, "symmetry": "E′", "area_percent_of_strongest": null, "kinetic_energy_and_motion": "Pb 75%"}, {"frequency_cm-1": 115, "symmetry": "E′", "area_percent_of_strongest": null, "kinetic_energy_and_motion": "Pb 77%"}, {"frequency_cm-1": 128, "symmetry": "E″", "area_percent_of_strongest": null, "kinetic_energy_and_motion": "F 97%"}, {"frequency_cm-1": 136, "symmetry": "A′", "area_percent_of_strongest": null, "kinetic_energy_and_motion": "F 73%, Pb 27%"}, {"frequency_cm-1": 158, "symmetry": "A′", "area_percent_of_strongest": null, "kinetic_energy_and_motion": "F 90%"}, {"frequency_cm-1": 161, "symmetry": "E′", "area_percent_of_strongest": null, "kinetic_energy_and_motion": "F 85%"}, {"frequency_cm-1": 166, "symmetry": "E″", "area_percent_of_strongest": null, "kinetic_energy_and_motion": "F 99%"}, {"frequency_cm-1": 166, "symmetry": "A′", "area_percent_of_strongest": null, "kinetic_energy_and_motion": "F 96%"}, {"frequency_cm-1": 182, "symmetry": "E′", "area_percent_of_strongest": null, "kinetic_energy_and_motion": "F 92%"}, {"frequency_cm-1": 191, "symmetry": "A′", "area_percent_of_strongest": null, "kinetic_energy_and_motion": "F 99%"}, {"frequency_cm-1": 211, "symmetry": "E″", "area_percent_of_strongest": null, "kinetic_energy_and_motion": "F 99%"}, {"frequency_cm-1": 220, "symmetry": "E′", "area_percent_of_strongest": null, "kinetic_energy_and_motion": "F 98%"}, {"frequency_cm-1": 226, "symmetry": "A′", "area_percent_of_strongest": null, "kinetic_energy_and_motion": "F 97%"}, {"frequency_cm-1": 230, "symmetry": "E′", "area_percent_of_strongest": null, "kinetic_energy_and_motion": "F 98%"}, {"frequency_cm-1": 241, "symmetry": "E′", "area_percent_of_strongest": null, "kinetic_energy_and_motion": "F 96%"}, {"frequency_cm-1": 246, "symmetry": "A′", "area_percent_of_strongest": null, "kinetic_energy_and_motion": "F 98%"}, {"frequency_cm-1": 255, "symmetry": "E″", "area_percent_of_strongest": null, "kinetic_energy_and_motion": "F 100%"}, {"frequency_cm-1": 269, "symmetry": "E′", "area_percent_of_strongest": null, "kinetic_energy_and_motion": "F 93%"}, {"frequency_cm-1": 309, "symmetry": "E′", "area_percent_of_strongest": null, "kinetic_energy_and_motion": "F 93%"}, {"frequency_cm-1": 314, "symmetry": "A′", "area_percent_of_strongest": null, "kinetic_energy_and_motion": "F 96%"}, {"frequency_cm-1": 351, "symmetry": "A′", "area_percent_of_strongest": null, "kinetic_energy_and_motion": "F 96%"}], "optical_modes_by_where_symmetry_allows_them": {"Raman": "12A′ + 6E″", "infrared": "8A″", "Raman and infrared": "14E′"}, "mean_electronic_permittivity": 3.86}, "structure": {"cell": {"a": 10.349, "c": 4.011}, "sites": [["Pb", "1a", 0, 0, 0], ["Pb", "3j", 0.4099, 0.0993, 0], ["Pb", "3k", 0.1062, 0.7133, 0.5], ["Br", "1c", "1/3", "2/3", 0], ["Br", "1f", "2/3", "1/3", 0.5], ["F", "3j", 0.1165, 0.276, 0], ["F", "3j", 0.4337, 0.3852, 0], ["F", "3k", 0.0402, 0.4247, 0.5], ["F", "3k", 0.2049, 0.1267, 0.5]], "relaxed_in": "r²SCAN", "starting_structure": "a measured one from the Crystallography Open Database"}, "ground_state": {"method": "r²SCAN", "program": "dft", "energy_above_hull_meV_per_atom": 0, "magnetic_order": "none"}, "notes_on_the_results": {"notes": ["Its lines under 50 cm⁻¹ aren't counted among the strongest, in the shares or in the efficiencies. They lie close to the laser's own line, and their areas go nearly as the inverse square of an unsure frequency. As calculated, and in percent of the strongest line above 50 cm⁻¹, those areas are 58 at 35, 59 at 38, 77 at 46 and 126 at 49 cm⁻¹.", "By the unsettled areas, the line of largest area above 50 cm⁻¹, at 83 cm⁻¹ and of symmetry E′, has an efficiency of 60.7 × 10⁻⁹ per cm and steradian, and 16% of the area of all the transverse lines above 50 cm⁻¹. Together, they have 372 × 10⁻⁹ per cm and steradian.", "A spectrum might not resolve the strongest and the line at 84.2 cm⁻¹. As one line, they would have an efficiency of 75.1 × 10⁻⁹ per cm and steradian, but only vibrations that symmetry makes equal count as one line here.", "No strongest line or area counts as a value, since the structure is unstable as calculated.", "For the three strongest lines above 50 cm⁻¹ by the unsettled areas, the sites with at least 15% of the kinetic energy are: Br1 (28%), Pb3 (19%), F4 (17%) and Br2 (16%) in the E′ line at 83 cm⁻¹; Br2 (43%) and F4 (21%) in the E′ line at 89 cm⁻¹; Pb1 (29%), Pb2 (24%) and Pb3 (22%) in the E′ line at 102 cm⁻¹. An element's sites are numbered in the structure's order.", "An imaginary frequency means that in r²SCAN the crystal would distort along that vibration. Moving the atoms along the vibration at 48i cm⁻¹ would lower the space group to P3.", "An imaginary mode, A″ at 48i cm⁻¹, isn't Raman-active, and so isn't among the lines."]}, "run_times": {"this_property": ["r²SCAN DFPT Γ-point phonons, permittivity and Born charges with their ground state (21 atoms, 54 k-points, further k-points of its own for the field's response): 79 s on 16 vCPUs (AMD EPYC).", "r²SCAN DFPT Raman tensors and χ⁽²⁾ with their ground state (21 atoms, 16 k-points, 63-point k-mesh for the density and further k-points of its own for the field's response): 2.2 min on 16 vCPUs (AMD EPYC).", "Together these used 56 vCPU-minutes."]}}